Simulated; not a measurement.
{"formula": "Na2MgPb", "space_group": "P6_3/mmc", "property": "Seebeck coefficient against doping and temperature", "of": {"carriers": "holes"}, "method": {"name": "Boltzmann equation at a constant relaxation time, on HSE06's bands with spin–orbit coupling, as our own script fitted them to its levels and r²SCAN's", "program": "The DFT code and BoltzTraP2 26.3.1", "known_error": "In our tests on five undoped semimetals at 300 K, it had the wrong sign in two, and missed the measured coefficients by 8 to 79 μV/K, while it gave another, Fe₂VAl, a false gap of about 1 eV. In later tests with the DFT code on ScAs and WSi₂, whose bands overlap by over 1 eV, it had the right signs, and missed their small coefficients by up to 7 μV/K. Our only test on a doped crystal whose bands overlap by over 0.1 eV in r²SCAN was Cu₃SbSe₄, which is really a semiconductor, and there it missed measured coefficients by up to 370 μV/K. Our checks add no k-points between the lines that a note describes, so a value can occasionally be off by several times what they show, above all where many bands cross near an edge, as in a supercell."}, "notes": ["Each mass is that of one parabolic band with as many holes and the same conductivity or Seebeck coefficient. Those are of the holes alone, and count the undoped crystal's own among them.", "The values without an axis are for grains of all orientations side by side.", "While one sign of carrier conducts, the coefficient depends on how the relaxation time changes with energy, and not on its length. The second set of values has scattering in proportion to the density of states, which in doped crystals missed measurements by more, nearly always falling short, and sometimes had the wrong sign. Among undoped semimetals it had the measured sign in CoSi, NbP, NbAs, TaAs and ScAs, but on r²SCAN's bands not in Fe₂VAl.", "Doping only moves the Fermi level in the static crystal's bands, which is crude at 10²¹ per cm³. Phonon drag and polarons are left out, and whether the crystal can be so doped or so heated isn't calculated."], "caution": "Some of these results are doubtful; see the notes after them.", "structure": {"cell": {"a": 5.094, "c": 10.13}, "sites": [["Na", "4f", "1/3", "2/3", 0.5803], ["Mg", "2b", 0, 0, 0.25], ["Pb", "2c", "1/3", "2/3", 0.25]], "relaxed_in": "r²SCAN", "starting_structure": "a measured one from the Crystallography Open Database"}, "values": {"net_doping_per_cm3": [1e+18, 1e+19, 1e+20, 1e+21], "seebeck_coefficient_microvolt_per_K": {"300 K": [4, 4, 10, 18], "600 K": [-5, -3, 16, 37], "900 K": [-25, -21, 7, 55]}, "seebeck_coefficient_with_scattering_by_density_of_states_microvolt_per_K": {"300 K": [10, 10, 7, 0], "600 K": [15, 14, 2, -5], "900 K": [10, 9, -1, -16]}, "seebeck_coefficient_by_axis_microvolt_per_K": {"a": {"300 K": [11, 11, 12, 16], "600 K": [10, 12, 23, 32], "900 K": [-1, 2, 23, 46]}, "c": {"300 K": [-65, -65, -41, 75], "600 K": [-130, -129, -96, 129], "900 K": [-178, -177, -154, 161]}}, "conductivity_over_relaxation_time_1e18_per_ohm_m_s": {"300 K": [17, 17, 19, 44], "600 K": [18, 18, 19, 44], "900 K": [21, 21, 21, 43]}, "conductivity_over_relaxation_time_by_axis_1e18_per_ohm_m_s": {"a": {"300 K": [24, 24, 27, 63], "600 K": [25, 25, 27, 62], "900 K": [28, 28, 29, 60]}, "c": {"300 K": [4.9, 4.6, 2.4, 6.1], "600 K": [6.1, 5.8, 3.5, 7.5], "900 K": [8.6, 8.2, 5.6, 9.3]}}, "undoped_seebeck_coefficient_microvolt_per_K": {"300 K": 3, "600 K": -6, "900 K": -25}, "undoped_seebeck_coefficient_with_scattering_by_density_of_states_microvolt_per_K": {"300 K": 10, "600 K": 15, "900 K": 10}, "undoped_seebeck_coefficient_by_axis_microvolt_per_K": {"a": {"300 K": 11, "600 K": 10, "900 K": -1}, "c": {"300 K": -64, "600 K": -130, "900 K": -178}}, "undoped_conductivity_over_relaxation_time_1e18_per_ohm_m_s": {"300 K": 17, "600 K": 18, "900 K": 21}, "undoped_conductivity_over_relaxation_time_by_axis_1e18_per_ohm_m_s": {"a": {"300 K": 23, "600 K": 25, "900 K": 28}, "c": {"300 K": 5.0, "600 K": 6.2, "900 K": 8.6}}, "undoped_carriers_of_each_sign_per_cm3": {"300 K": 5.2e+19, "600 K": 6.6e+19, "900 K": 9.4e+19}, "fermi_level_below_the_valence_band_top_eV": {"300 K": [0.17, 0.18, 0.26, 0.61], "600 K": [0.17, 0.18, 0.25, 0.6], "900 K": [0.18, 0.19, 0.25, 0.59]}, "conductivity_mass_in_electron_masses": {"300 K": [0.12, 0.13, 0.18, 0.64], "600 K": [0.16, 0.16, 0.21, 0.65], "900 K": [0.21, 0.21, 0.26, 0.66]}, "seebeck_mass_in_electron_masses": {"300 K": [0.2, 0.2, 0.18, 0.61], "600 K": [0.22, 0.22, 0.21, 0.63], "900 K": [0.25, 0.25, 0.26, 0.63]}, "highest_power_factor_over_relaxation_time_1e10_W_per_m_K2_s": {"300 K": 1.7, "600 K": 6.1, "900 K": 13}, "doping_at_that_power_factor_per_cm3": {"300 K": 6e+20, "600 K": 1e+21, "900 K": 1e+21}, "seebeck_coefficient_at_that_power_factor_microvolt_per_K": {"300 K": 22, "600 K": 37, "900 K": 55}, "overlap_of_these_bands_eV": 0.29}, "ground_state": {"method": "r²SCAN", "program": "dft", "energy_above_hull_meV_per_atom": 0, "magnetic_order": "none"}, "notes_on_the_results": {"notes": ["The bands are r²SCAN's, corrected by a fit to HSE06's own levels at 38 k-points. Near the edges the fit misses a point that is left out of it by about 6 meV, on average.", "The bands have an overlap of 0.29 eV. A narrow gap or an overlap can change much with the method, and these results with it.", "Within 0.3 eV of their top, the valence bands have maxima at A (one valley, shared by 2 bands). Valleys with a barrier of under 15 meV between them count as one. Where two bands cross, the interpolation can make the crossing look like a valley.", "The sums count the calculated bands' states within 1.2 eV of the band edges, with BoltzTraP2's limit on the Fermi function's argument (fd._FD_XMAX) set to 60. For the second set, our script finds the mean squared velocity at each energy in bins of 0.005 meV, on up to eight randomly shifted k-meshes.", "BoltzTraP2 interpolated the bands from 770 k-points that symmetry leaves distinct, and misses further points near the edges by about 2 meV. The crystal's lattice planes lie up to 10.1 Å apart, so each k-point near a band edge was put on a line of 16 across the zone, at right angles to those planes. As a check, the sums were repeated with lines of half as many, and with a Fourier series that is smoother from one line to the next, and on a coarser mesh of the interpolated bands, each time with other random shifts. That changes the given tables of Seebeck coefficients and conductivities by 3% or less, with a coefficient's size taken as at least 86 μV/K and at most 500.", "If the real crystal has a gap, even HSE06 may leave it too narrow or closed, since the structure was relaxed without one, which can move the bonds that set it.", "The undoped crystal's own electrons and holes change the coefficient by 10 μV/K or more up to 10²⁰ per cm³ at 300 K, up to 10²⁰ at 600 K and up to 10²⁰ at 900 K, and the second set's often at heavier doping and lower temperature too. Those values, of which some even have their sign reversed, hang on the overlap, and on giving electrons and holes the same relaxation time.", "The undoped values hang on the overlap, and the coefficient above all on the assumption that electrons and holes have the same relaxation time. At 600 and 900 K the two sets disagree even in its sign, so the bands alone don't settle it.", "The highest power factor is sought among the dopings of 10¹⁷ to 10²¹ per cm³ that give the coefficient the carriers' own sign, and leave the Fermi level within 0.5 eV of the overlap. At 600 and 900 K it is still rising at one of those limits. At 300, 600 and 900 K its coefficient is under 100 μV/K in size, so the carriers' own conduction of heat would leave a poor thermoelectric.", "The remaining notes are on the crystal's structure and ground state.", "An estimate puts this formula's other structure higher. It rests on a stored DFT result in the DFT code's r²SCAN+rVV10, shifted by a fit to the scale of the DFT code's r²SCAN. Only the shift depends on a structure that a learned potential relaxed.", "The ground state's bands, in r²SCAN, touch or overlap only slightly, and that functional can close a real gap."]}, "run_times": {"this_property": ["r²SCAN+SOC single point with band energies, 8 runs (8 atoms, 256 k-points): from 7 s (bands at 8 k-points) to 23 s (bands at 137 k-points) on 16 vCPUs (AMD EPYC), summing to 99 s.", "Gaussian-process model of a hybrid's correction to the bands, 3 runs: 2 s each on 4 vCPUs (AMD EPYC), summing to 6 s.", "HSE06+SOC single point with band energies, 2 runs (8 atoms, 32 k-points, light settings): 88 s (bands at 12 k-points) and 96 s (bands at 18 k-points) on 16 vCPUs (AMD EPYC).", "r²SCAN+SOC single point with band energies, 3 runs (8 atoms, 256 k-points, bands at 157 k-points): 24 to 98 s each on 16 vCPUs (Intel Xeon), summing to 3.5 min.", "BoltzTraP2, band interpolation and Boltzmann transport, 4 runs (8 atoms, 7 bands): from 23 s to 46 s (both of those: 770 irreducible k-points) on 4 vCPUs (AMD EPYC), summing to 2.5 min.", "BoltzTraP2, band interpolation and search for valleys (8 atoms, 7 bands, 305 irreducible k-points): 14 s on 4 vCPUs (AMD EPYC).", "Together these used 2.4 vCPU-hours."]}}